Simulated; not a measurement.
{"formula": "HfVGa", "space_group": "I4/mmm", "property": "plasma frequency and Fermi velocity", "method": {"name": "r²SCAN", "program": "The DFT code and BoltzTraP2 26.3.1", "known_error": "In our tests on 28 metals, its plasma frequencies missed the measured ones by 13% in the median and were mostly too high, most of all in the magnets Fe and FeSn, at 1.7 and 2.6 times the measured."}, "notes": ["BoltzTraP2 interpolated the bands from 170 irreducible k-points. The sums over the Fermi surface are at 300 K, without spin–orbit coupling, averaged over magnetic domains. The plasma frequency is Drude's, unscreened. All electrons are taken to have one mean free path λ, which isn't calculated. Correlations that make electrons heavier are left out.", "These are the figures of the magnetic order that is given, and can change much with that order."], "caution": "The crystal's structure or ground state is in some doubt; see the notes after the results.", "structure": {"cell": {"a": 3.756, "c": 14.516}, "sites": [["Hf", "4e", 0, 0, 0.1766], ["V", "4c", 0, 0.5, 0], ["Ga", "4e", 0, 0, 0.3705]], "relaxed_in": "r²SCAN", "starting_structure": "a calculated one, made by putting other elements into a structure from the Materials Project or the Crystallography Open Database and relaxing it with the learned potential PET-OMat"}, "values": {"plasma_frequency_eV": 2.95, "rms_fermi_velocity_1e5_m_per_s": 3.74, "resistivity_times_mean_free_path_1e-16_ohm_m2": 22.8, "lowest_plasma_frequency_eV": 2.8, "highest_plasma_frequency_eV": 3.24, "resistivity_times_mean_free_path_along_best_axis_1e-16_ohm_m2": 20.3, "resistivity_times_mean_free_path_along_worst_axis_1e-16_ohm_m2": 24.3}, "ground_state": {"method": "r²SCAN", "program": "dft", "energy_above_hull_meV_per_atom": 17, "magnetic_order": "antiferromagnetic"}, "notes_on_the_results": {"notes": ["The plasma frequency is 2.80 eV in the ab plane and 3.24 along c, with a root mean square of 2.95. On their own k-mesh, these sums have 0.41 states per eV and atom at the Fermi level.", "The resistivity times λ is 24.3 × 10⁻¹⁶ Ω m² in the ab plane and 20.3 along c, with a harmonic mean of 22.8.", "The remaining notes are on the crystal's structure and ground state.", "Only some starts reach its moments, and DFT often gives such a metal moments that the real one lacks, so this one's may not be real.", "In its magnetic order, a distortion strains the crystal by up to 0.6%, which is averaged out in the structure that is given."]}, "run_times": {"this_property": ["r²SCAN single point with band energies, 3 runs (12 atoms, 512 k-points, spin-polarised): from 2.1 min (bands at 80 k-points) to 3.4 min (bands at 320 k-points) on 16 vCPUs (AMD EPYC), summing to 7.7 min.", "BoltzTraP2, band interpolation and Boltzmann transport, 2 runs (12 atoms): 4 s (12 bands, 80 irreducible k-points) and 4 s (14 bands, 170 irreducible k-points) on 4 vCPUs (AMD EPYC).", "Together these used 2.0 vCPU-hours."]}}